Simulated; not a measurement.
{"step": "Hf(CH3O)(MeCp)* → Hf(CH3O)* + (MeCp)*", "abbreviations": {"MeCp": "methylcyclopentadienyl, C6H7"}, "face": "HfN(100)", "about": "Part of a network of reactions for the thermal atomic layer deposition of HfN on itself. The slab was cut from the crystal at rev-vdW-DF2's lattice (a = 4.529 Å), and is 6.9 Å thick, with its lowest 50% of atoms held and Hf and N outermost. In rev-vdW-DF2 it had the lowest surface energy of 6 endings with the film's own formula, of 6 low-index faces that aren't polar, each in its smallest cell. In rev-vdW-DF2's tests of this slab with Cl, CO and an adatom, a finer k-mesh than the energies' moved an energy of adsorption by up to 0.02 eV (1.1%), a wider cell (where the site was the same) by 0.01 eV (0.6%), and more held layers by 0.07 eV (3.0%), where the percentages are of those energies' mean size. Its low work function can bring the program's warning of density in the vacuum, but 7.5 Å more vacuum moved the energies of NH₃, NH₂ and Br by at most 0.001 eV (0.1% of their binding). Vibrations are taken on a rigid slab, so by the reduced mass the stretch of a bond to one of its N, other than H's, can be a quarter or more too low.", "method": "Plane-wave PAW DFT in our DFT code. rev-vdW-DF2 made the structures and vibrations, from starts that learned potentials proposed, and r²SCAN+rVV10, optB88-vdW and RPBE are single points on those structures. optB88-vdW is close kin to rev-vdW-DF2, so their agreement shows little, and RPBE has no dispersion, so it binds large fragments too weakly. A star marks what is adsorbed. Each fragment is alone in its cell on a clean face, where a film that grows is crowded and rough. Energies are electronic, with no zero-point energy unless they say so. The slab is Hf40N40, with its lowest 40 atoms held, in a cell of 1.03 nm² by 25 Å, with a dipole correction. Its k-mesh is 2×2 shifted for structures and 3×3 for energies, which are extrapolated from a Gaussian smearing of 0.2 eV. Each energy had a search for lower electronic states. rev-vdW-DF2's also tested for a magnet, and the other methods have spin only where it found one. Wavenumbers are with the slab held still, so by the reduced mass the stretch of a bond to one of its atoms is too low, by up to about half where that atom is much the lighter. Reactants and products are each at their lowest found, and apart, from runs that aren't among those timed here. Atoms count as bonded within 1.22 times the sum of their covalent radii plus 0.1 Å, and hollows of different stacking aren't told apart.", "search": "The learned potential PET-MAD began 32 scans, and refined the lowest, which it also tried at 24 other places. Another learned potential climbed from 32 copies of the lowest tops. DFT tried 3 of the lowest paths, and a lower one may exist. Moves between sites and conformers are taken to be faster than the step. One calculator jumped between all these structures, which is the likely cause of any warning on its trajectory's energy.", "known_errors": ["Against 15 barriers of small molecules on Ru, Rh, Ir and NiAl, derived from measurements (three are those of functionals that match molecular beams, one of them RPBE), the mean absolute error was 0.41 eV (46% of the mean size) in rev-vdW-DF2, 0.50 (55%) in r²SCAN+rVV10, 0.35 (39%) in optB88-vdW and 0.16 (18%) in RPBE. On average rev-vdW-DF2 put the 7 from the gas 0.56 eV (77%) too low, the 5 splittings on the surface 0.29 eV (31%) too low and the 3 recombinations 0.28 eV (22%) too high. In rev-vdW-DF2, 29 differences between them of over 0.2 eV (0.87 on average) were 58% off, and 86% had the right sign. So rev-vdW-DF2 missed our pass mark (0.2 eV and 25%, with differences under 50% off and 85% right in sign). RPBE met it. Trends between faces are barely tested. No measured case had a halogen, a precursor or a large ligand, or was on Mo or a silicide.", "In all 26 whole reactions that were checked against tabulated enthalpies (of metal halides, carbonyls and RuO₄), all four methods put the way from the gaseous precursor to the film too far uphill, by a mean 1.6 to 1.9 eV a molecule (47% to 57% of the mean size). Their spread doesn't show this error, and how it's shared among the steps is unknown.", "A random 162 steps were searched again on PET-MAD alone, about three times as hard and from another seed. In rev-vdW-DF2 its top was over 0.1 eV lower (about 14% of a typical barrier) in 24, and that much higher in 11. Only 10 of the lower ones were converged saddles that lead to the products, and those were at most 0.5 eV lower.", "As a test of the program alone, VASP made r²SCAN+rVV10 single points on the same structures for 1099 steps of smaller fragments without spin. Its barriers differed from our DFT code's by a mean 0.004 eV (0.6% of their mean size), and by at most 0.03."], "outcome": "The top is a saddle that was converged on DFT's forces, with a negative curvature along its mode. DFT relaxations from its two sides gave the structures before and after it. Those could stop at 0.05 eV/Å, so either may be a shelf and no true minimum.", "top_above_the_reactants_eV": {"rev-vdW-DF2": 2.04, "r²SCAN+rVV10": 2.0, "optB88-vdW": 1.94, "RPBE": 2.26, "range": "0.32 eV, 16% of their mean size (0.10 eV without RPBE)"}, "reaction_energy_eV": {"rev-vdW-DF2": 1.45, "r²SCAN+rVV10": 1.36, "optB88-vdW": 1.35, "RPBE": 1.62, "range": "0.27 eV, 19% of their mean size (0.10 eV without RPBE)", "signs": "agree"}, "rates": {"about": "By transition-state theory, at kT/h over the highest in free energy of the top and the two sides, with no tunnelling, diffusion or count of equivalent paths. Where two fragments meet, a constant is per site, and is to be multiplied by both coverages. The adsorbate's atoms vibrate harmonically on a rigid slab, with imaginary modes and those under 50 cm⁻¹ raised to that, which understates the entropy of what is loosely bound.", "°C": [200, 300, 400], "forward": {"rev-vdW-DF2_zero_point_change_to_the_top_eV": -0.05, "rev-vdW-DF2_prefactor_over_the_top_at_300_°C_per_s": "3.8e+12", "log10_rate_constant_per_s": {"rev-vdW-DF2": [-8.6, -4.9, -2.3], "r²SCAN+rVV10": [-8.2, -4.5, -2.0], "optB88-vdW": [-7.5, -4.0, -1.5], "RPBE": [-11.0, -6.9, -4.0], "range": [3.5, 2.9, 2.5], "range_without_RPBE": [1.1, 0.9, 0.8]}}, "backward": {"rev-vdW-DF2_zero_point_change_to_the_top_eV": -0.01, "rev-vdW-DF2_prefactor_over_the_top_at_300_°C_per_s": "9.2e+11", "log10_rate_constant_per_s": {"rev-vdW-DF2": [5.7, 6.8, 7.6], "r²SCAN+rVV10": [5.3, 6.4, 7.3], "optB88-vdW": [5.8, 6.9, 7.6], "RPBE": [5.2, 6.4, 7.2], "range": [0.6, 0.5, 0.4], "range_without_RPBE": [0.5, 0.5, 0.3]}}}, "in_rev-vdW-DF2": {"apart": {"Hf(CH3O)(MeCp)*": "Hf to 4 Hf and 1 N; O to 1 Hf", "Hf(CH3O)*": "Hf to 4 Hf and 1 N; O to 1 Hf", "(MeCp)*": "C to 1 Hf (×2)"}, "along_the_path": {"before": {"eV_against_the_top_on_the_structures_mesh": -1.95, "parting_Hf1–C13_Å": 2.47, "bonded": "Hf to 4 Hf and 1 N; C to 1 Hf; O to 1 Hf"}, "top": {"eV_against_the_top_on_the_structures_mesh": 0.0, "parting_Hf1–C13_Å": 2.79, "bonded": "Hf to 4 Hf and 1 N; C to 1 Hf; O to 1 Hf"}, "after": {"eV_against_the_top_on_the_structures_mesh": -0.1, "parting_Hf1–C13_Å": 3.52, "bonded": "Hf to 4 Hf and 1 N; C to 1 Hf (×2); O to 1 Hf"}}, "at_the_top": {"bonds_to_the_slab_Å": {"Hf1–N(s)": [2.08], "Hf1–Hf(s)": [2.98, 3.02, 3.21, 3.29], "C7–Hf(s)": [2.59], "O19–Hf(s)": [2.17]}, "own_bonds_Å": {"C2–C6": 1.5, "C6–C7": 1.43, "C7–C9": 1.44, "C9–C11": 1.39, "Hf1–C13": 2.79, "C6–C13": 1.42, "C11–C13": 1.43, "Hf1–O19": 2.07, "C15–O19": 1.42}, "bader_charge_e": -0.48, "bader_charges_e": {"Hf1": 0.94, "C2": 0.01, "C6": -0.06, "C7": -0.26, "C9": -0.1, "C11": -0.04, "C13": -0.2, "C15": 0.49, "O19": -1.21}, "work_function_eV": {"clean": 2.87, "with_it": 3.08}, "d_band_centre_of_the_bonded_atoms_when_clean_eV": 1.44, "moment_of_the_cell_μB": 0.4, "largest_move_of_a_slab_atom_Å": 0.11, "wavenumbers_cm-1": "21i 52 64 70 79 88 118 127 138 149 152 176 198 211 271 321 335 396 590 596 621 648 710 742 824 850 917 951 988 997 1004 1011 1078 1117 1133 1195 1199 1325 1336 1374 1392 1400 1427 1429 1433 1436 1453 2878 2887 2936 2943 2946 2957 2961 3009 3092 3133", "structure_Å": "Hf1 0.00 0.00 2.04; C2 -3.82 1.03 3.13; H3 -4.27 1.10 4.14; H4 -3.45 0.00 3.01; H5 -4.63 1.20 2.40; C6 -2.72 2.04 2.97; C7 -2.87 3.39 2.53; H8 -3.86 3.87 2.42; C9 -1.67 4.10 2.89; H10 -1.50 5.17 2.76; C11 -0.79 3.20 3.47; H12 0.21 3.43 3.82; C13 -1.41 1.91 3.50; H14 -1.11 1.08 4.16; C15 2.38 1.91 2.96; H16 2.77 2.92 2.72; H17 3.18 1.16 2.82; H18 2.06 1.91 4.01; O19 1.28 1.63 2.10; Hf(s) 2.18 -1.31 -0.05; Hf(s) -0.91 -2.27 -0.03; Hf(s) 1.16 1.83 -0.05; Hf(s) -1.95 0.83 -0.06; N(s) 0.14 -0.23 -0.03; Hf(s) -2.91 3.81 -0.03"}}, "run_times": ["a search for a fragment's poses with the learned potential PET-MAD (99 atoms): 837 s on 16 vCPUs (AMD EPYC).", "a search for a step's saddles with the learned potential PET-MAD (99 atoms): 2,906 s on 16 vCPUs (AMD EPYC).", "rev-vdW-DF2 search for a saddle and its ends in our DFT code, with the learned potential PET-MAD choosing the steps, 2 runs (99 atoms): 2,387 to 3,642 s each on 16 vCPUs (Intel Xeon).", "rev-vdW-DF2 relaxation of a slab in our DFT code (80 atoms): 41 s on 16 vCPUs (AMD EPYC).", "rev-vdW-DF2 single point on a slab in our DFT code, with a search for lower electronic states, 3 runs (80 to 99 atoms): 50 to 731 s each on 16 vCPUs (AMD EPYC, Intel Xeon).", "r²SCAN+rVV10 single point on a slab in our DFT code, with a search for lower electronic states, 2 runs (80 to 99 atoms): 185 to 1,147 s each on 16 vCPUs (AMD EPYC).", "optB88-vdW single point on a slab in our DFT code, with a search for lower electronic states, 2 runs (80 to 99 atoms): 68 to 720 s each on 16 vCPUs (AMD EPYC).", "RPBE single point on a slab in our DFT code, with a search for lower electronic states, 2 runs (80 to 99 atoms): 60 to 792 s each on 16 vCPUs (AMD EPYC, Intel Xeon).", "searches for saddles and their ends with a learned potential, and not DFT (99 atoms): 35 s on one shared H100.", "rev-vdW-DF2 force constants of an adsorbate by finite differences in our DFT code, 4 runs (99 atoms): 1,058 to 5,420 s each on 16 vCPUs (AMD EPYC, Intel Xeon)."]}